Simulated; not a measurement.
{"formula": "Yb3Ir4Ge13", "space_group": "Pm-3n", "property": "magnetic ground state among collinear orders", "method": {"name": "r²SCAN", "program": "dft", "known_error": "On compounds of Ce, Yb and the actinides in our tests, it told rightly whether a magnet has a net moment or is an antiferromagnet in 29 of 41, and gave moments to 30 of 43 that have no magnetic order. Its competing phases and elements may have used any of our builds. Put on one zero, their energies agreed within 0.13 meV per atom in nine of ten, but about one magnetic run in fifty ended in another state."}, "notes": ["The moments are spins alone, and a site's is that within a sphere whose radius is about 0.4 of its atom's shortest bond.", "The values with spin–orbit coupling rest on a further run, with no atom moved and the spins started along c. All the others leave it out.", "r²SCAN binds trivalent Yb too weakly, by about 0.6 eV for each Yb atom beyond its usual error, and divalent YbCl₂ by 0.4, in our tests against measurement. It also puts Yb's filled 4f levels too high, which narrows the gap of a compound of divalent Yb or closes it."], "caution": "Some of these results are doubtful; see the notes after them.", "structure": {"cell": {"a": 8.984}, "sites": [["Yb", "6c", 0.25, 0, 0.5], ["Ir", "8e", 0.25, 0.25, 0.25], ["Ge", "2a", 0, 0, 0], ["Ge", "24k", 0, 0.1426, 0.3013]], "relaxed_in": "r²SCAN", "starting_structure": "a calculated one from the Materials Project"}, "values": {"magnetic_order": "ferromagnetic", "kind_of_order_is_decided_in_this_method": false, "net_moment_μB_per_formula_unit": 0.39, "magnetisation_T": 0.013, "site_moments_μB": {"Yb": 0.13}, "spin_polarisation_at_fermi_level_percent": -23, "with_spin_orbit": {"sizes_of_spin_moments_μB": {"Yb": {"from": 0.0, "to": 0.18}}, "net_spin_moment_μB_per_formula_unit": 0.18}, "without_it_on_the_same_k_points": {"sizes_of_spin_moments_μB": {"Yb": 0.1}, "net_spin_moment_μB_per_formula_unit": 0.3}, "list_of_orders": [{"order": "parallel spins", "energy_meV_per_magnetic_atom": 0}, {"order": "no moments", "energy_meV_per_magnetic_atom": 0.1}]}, "ground_state": {"method": "r²SCAN", "program": "dft", "energy_above_hull_meV_per_atom": 34}, "notes_on_the_results": {"notes": ["By their coarse meshes of k-points, the list's energies can be several meV off.", "The polarisation is averaged over about 0.1 eV, and is negative since it favours the minority spin.", "The magnetic order is undecided, since the lowest states are too close to rank with confidence. One of them has no moments, and the values are for another. DFT often gives a metal weak moments that the real one lacks, so this one's may not be real.", "No state is clearly lower than this one, of those found from six collinear starts. The list's distances and energies, per Yb, are from rougher runs with fewer k-points, on the structure relaxed from parallel spins. With the two compared states relaxed and with the full k-points, the best other state lies within 0.1 meV per Yb of it. One rougher run, whose opposed spins are slight within the atomic spheres, ended 0.1 meV per Yb above parallel spins, and isn't counted among the other states.", "Spin–orbit coupling takes the ground state's density of states at the Fermi level from 0.56 to 0.97 per eV per atom. So large a change may come from a sharp peak, and is then unreliable."]}}